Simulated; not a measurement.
{"formula": "C2H6N6", "space_group": "P2_1/c", "property": "orbital make-up of the electronic states", "method": {"name": "r²SCAN+rVV10, with Löwdin's projections of the states", "program": "our DFT code", "known_error": "In our tests on 61 crystals, our DFT code and VASP agreed within 0.05 eV on a centre and 1 point on a share nine times in ten, but another choice of orbitals often changes a share by 10 to 60% of itself, and typically moves a centre by 0.1 eV, or by 0.3 for an early metal's d and 0.7 for a metal's p."}, "notes": ["Our DFT code projects the states on free atoms' orbitals, made orthogonal by Löwdin's method, and our own script averages over energy, so counts and shares are approximate.", "A shell's centre is the mean energy of the middle 80% of its filled states, over all its element's atoms, and its marks are the means around their 10% and 90% points. Its count includes its share of the bonds, so a formally empty shell has one too.", "Energies are from the valence-band top, and states are counted down to −12 eV. A shell may have gaps between its marks, so its centre is a mean and needn't be a level. Weight in a distant band can pull a mark far out, and the centre too.", "The shares of the highest filled and the lowest empty state are means over any states that are degenerate with them. Those within 0.3 eV can differ, since a flatter band nearby can outweigh that state.", "The rest of the states lies in shells that aren't named, such as most elements' outer s, or in no orbital, as between the atoms.", "The remaining notes are on the crystal's structure and ground state.", "In a crystal of molecules, the gap in r²SCAN+rVV10 was typically 35 to 45% narrower than by G₀W₀ in our tests."], "caution": "Some of these results are doubtful; see the notes after them.", "structure": {"cell": {"a": 3.567, "b": 12.987, "c": 9.886, "beta": 95.29}, "sites": [["C", "4e", -0.0357, 0.0774, 0.1292], ["C", "4e", 0.3006, 0.7115, 0.238], ["H", "4e", 0.1142, 0.1356, 0.0755], ["H", "4e", 0.1725, 0.0094, 0.6361], ["H", "4e", 0.2042, 0.0614, 0.4065], ["H", "4e", 0.1476, 0.0117, 0.1528], ["H", "4e", 0.2806, 0.5519, 0.4364], ["H", "4e", 0.3735, 0.7375, 0.0232], ["N", "4e", 0.079, 0.5645, 0.1198], ["N", "4e", 0.1443, 0.6183, 0.2432], ["N", "4e", 0.385, 0.7259, 0.8442], ["N", "4e", 0.4002, 0.7411, 0.6257], ["N", "4e", 0.4544, 0.148, 0.8369], ["N", "4e", 0.4665, 0.1405, 0.708]], "relaxed_in": "r²SCAN+rVV10", "starting_structure": "a measured one from the Crystallography Open Database"}, "values": {"filled_shells": {"C 2p": {"electrons_per_atom": 2.6, "centre_eV": -5.77, "lower_mark_eV": -10.0, "upper_mark_eV": -2.7}, "H 1s": {"electrons_per_atom": 0.6, "centre_eV": -6.33, "lower_mark_eV": -10.1, "upper_mark_eV": -2.7}, "N 2p": {"electrons_per_atom": 3.4, "centre_eV": -4.91, "lower_mark_eV": -10.2, "upper_mark_eV": -0.9}}, "shares_within_0.3_eV_of_the_valence_band_top_percent": {"N 2p": 86, "H 1s": 9, "C 2p": 3, "the rest": 2}, "shares_within_0.3_eV_of_the_conduction_band_bottom_percent": {"N 2p": 92, "C 2p": 2, "H 1s": 1, "the rest": 5}, "shares_of_the_highest_filled_state_percent": {"N 2p": 86, "H 1s": 8, "C 2p": 3, "the rest": 2}, "shares_of_the_lowest_empty_state_percent": {"N 2p": 91, "C 2p": 3, "H 1s": 1, "the rest": 5}}, "ground_state": {"method": "r²SCAN+rVV10", "program": "our DFT code", "energy_above_hull_meV_per_atom": 285, "magnetic_order": "none"}, "notes_on_the_results": {"notes": ["What a shell has below the lowest energy that is counted, as in the 2s bands of N, O and F, is left out, so its count can be short. That limit may run through a band here, so the marks and centres of H 1s and N 2p may depend on it.", "The remaining notes are on the crystal's structure and ground state.", "Its volume ends 7% smaller and its cell's a ends 8% shorter than in the measured structure from which it began. The calculation leaves out thermal and zero-point expansion."]}, "run_times": {"this_property": ["Our DFT code, r²SCAN+rVV10 single point with density of states (56 atoms, 63 k-points, 480-point k-mesh for the density of states): 45 s on 16 vCPUs (AMD EPYC)."]}}